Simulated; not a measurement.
{"formula": "K2MgBr6", "space_group": "C2/m", "property": "plasma frequency and Fermi velocity", "method": {"name": "r²SCAN+rVV10", "program": "The DFT code and BoltzTraP2 26.3.1", "known_error": "In our tests on 28 metals, its plasma frequencies missed the measured ones by 13% in the median and were mostly too high, most of all in the magnets Fe and FeSn, at 1.7 and 2.6 times the measured."}, "notes": ["BoltzTraP2 interpolated the bands from 1614 irreducible k-points. The sums over the Fermi surface are at 300 K, without spin–orbit coupling. The plasma frequency is Drude's, unscreened. All electrons are taken to have one mean free path λ, which isn't calculated. Correlations that make electrons heavier are left out."], "caution": "Some of these results are doubtful; see the notes after them.", "values": {"plasma_frequency_eV": 3.49, "rms_fermi_velocity_1e5_m_per_s": 11.7, "resistivity_times_mean_free_path_1e-16_ohm_m2": 46.8, "lowest_plasma_frequency_eV": 0.04, "highest_plasma_frequency_eV": 6.05, "resistivity_times_mean_free_path_along_best_axis_1e-16_ohm_m2": 15.6, "resistivity_times_mean_free_path_along_worst_axis_1e-16_ohm_m2": null}, "structure": {"cell": {"a": 13.318, "b": 5.847, "c": 7.49, "beta": 104.33}, "sites": [["K", "4i", 0.3345, 0, 0.2778], ["Mg", "2a", 0, 0, 0], ["Br", "4i", 0.1622, 0, 0.8819], ["Br", "8j", 0.0982, 0.2527, 0.3035]], "relaxed_in": "r²SCAN+rVV10", "starting_structure": "a calculated one from the Alexandria database"}, "ground_state": {"method": "r²SCAN+rVV10", "program": "dft", "energy_above_hull_meV_per_atom": 110, "magnetic_order": "none"}, "notes_on_the_results": {"notes": ["The plasma frequency is 6.05 eV along b, 0.06 at 27° from [101] and 0.04 at 6° from [10−1], with a root mean square of 3.49. On their own k-mesh, these sums have 0.11 states per eV and atom at the Fermi level.", "The resistivity times λ is 15.6 × 10⁻¹⁶ Ω m² along b and over 100000 across that direction, with a harmonic mean of 46.8. A product of over 999 isn't given as a value, since it is only rough, and the k-mesh's noise can make it far too low.", "A plasma frequency under 0.2 eV may be mostly the k-mesh's noise.", "Its free electrons move almost only along one direction. Such a metal often opens a gap by a Peierls distortion, which needs a larger cell or less symmetry than the relaxation allows.", "The remaining notes are on the crystal's structure and ground state.", "In our runs, under 1% of the halogen-rich crystals that began from a measured structure were metals without moments. So the real crystal may distort, split its valences or take moments, and have a gap, though HSE06 seldom opened one in such a metal's own structure."]}, "run_times": {"this_property": ["r²SCAN+rVV10 single point with band energies, 7 runs (9 atoms, 192 k-points): from 6 s (bands at 216 k-points) to 31 s (bands at 1,614 k-points) on 16 vCPUs, summing to 1.7 min.", "BoltzTraP2, band interpolation and Boltzmann transport, 4 runs (9 atoms, 2 bands): from 2 s (85 irreducible k-points) to 9 s (1,614 irreducible k-points) on 4 vCPUs (AMD EPYC), summing to 15 s.", "Together these used 29 vCPU-minutes."]}}